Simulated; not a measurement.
{"material": "MoIr on SiGe(110)", "family": "metallic compounds on silicon and germanium", "design": {"semiconductor": "SiGe", "face": "(110)", "contact": "MoIr"}, "name": "MoIr on SiGe(110)", "semiconductor": "SiGe", "semiconductor_face": "(110)", "contact": "MoIr", "contact_structure": "relaxed from COD 1523679", "contact_space_group": "Pmma", "spin": "none, so any magnetic order is left out", "terminating_element": null, "segregated_element": null, "method": "Periodic cells of alternating semiconductor and contact, each with two interfaces and its own orientation of the contact, which takes the strain. The learned potential PET-MAD chose each cell's endings and arrangement. Our DFT code then relaxed all but the semiconductor's middle in r²SCAN (PAW, 480 eV). A barrier joins r²SCAN's Fermi level to the bulk's HSE06 band edges through the electrostatic potential in that middle, with spin–orbit coupling in the valence edge. It and the interface energy are means of the cell's two interfaces. The interface energy is against the bulk semiconductor and the strained contact, whose strain energy is the learned potential's, at the chemical potentials given, which are in the middle of any range that is left free, and against the pure element for any added atoms. That with no reservoir has each cell at the potentials that favour it least, of those that the two crystals allow. A relaxation has settled once its forces are under 0.12 eV/Å and the next step promises under 0.03 eV, or once they are under 0.35 eV/Å and two steps have gained under 0.03 eV.", "check_against_measurements": {"summary": "This method failed its comparison with measurements on such contacts. Against published barriers of 12 compound contacts on Si and Ge, half of them sputtered nitrides and most with one reading, it was 0.30 eV off (root mean square). The difference between two contacts was 0.36 eV off, which is worse than the 0.26 eV of predicting none, and had the right sign in only 7 of 18 pairs that differ by 0.2 eV or more. Three of the nitrides, including the worst miss, had an amorphous layer at the interface, which the calculation lacks, but it fails without them too. SiGe and interface energies are unchecked. So these values are this method's, and aren't known to be a real contact's.", "properties": {}}, "notes": ["every interface is clean and at 0 K; the search lets the outer 3 to 4 Å of each crystal mix, which for a reactive metal can take up most or all of the contact, as that may be only 11 Å thick", "the search is short and can miss the lowest arrangement, and the barriers have no image lowering or band bending", "the k-mesh is shifted to leave out the zone's centre, so states at a band's very edge aren't sampled; a negative barrier means that the Fermi level lies in the band, and its size is rough", "VASP supplied the band edges' small steps from the k-mesh to the true extrema, and the spin–orbit shift", "SiGe is an ordered crystal, which stands for the alloy with equal parts"], "caution": "Some of these results are doubtful; see the notes after them.", "electron_barrier_eV": 0.75, "hole_barrier_eV": 0.28, "hse06_band_gap_eV": 1.03, "interface_energy_J_per_m2": 0.51, "interface_energy_with_no_reservoir_J_per_m2": 0.91, "values_are": "means over the cells", "cells_without_a_result": 0, "barrier_standard_error_eV": 0.08, "barrier_standard_error_is": "from the 0.14 eV by which such a contact's cells usually scatter", "chemical_potentials_against_the_elements_eV": {"Si": 0.01, "Ge": 0.01, "Mo": -0.34, "Ir": -0.34}, "cells": [{"contact_face": "(101)", "contact_strains_percent": [0.5, -0.2], "area_angstrom2": 108.7, "formula": "Ge66Ir61Mo48Si67", "electron_barrier_eV": 0.78, "hole_barrier_eV": 0.26, "interface_energy_J_per_m2": 0.59, "k_mesh": [6, 2, 1], "largest_force_eV_per_angstrom": 0.072, "relaxation_settled": true, "thickest_mixed_layer_angstrom": 1.5, "contact_atoms": 109, "contact_atoms_over_3.6_angstrom_from_the_semiconductors": 61, "structure_from_the_learned_potential": {"lattice_angstrom": [[0.0, 5.545, 0.0], [-19.603, 0.0, 0.0], [2.745, 2.679, 40.116]], "species": ["Ir", "Ir", "Ir", "Ir", "Ir", "Ir", "Mo", "Mo", "Mo", "Mo", "Mo", "Mo", "Mo", "Mo", "Mo", "Mo", "Mo", "Mo", "Ir", "Ir", "Ir", "Ir", "Ir", "Ir", "Ir", "Ir", "Ir", "Ir", "Ir", "Ir", "Si", "Si", "Ge", "Ge", "Si", "Ge", "Si", "Ge", "Si", "Ge", "Ge", "Ir", "Ge", "Si", "Ge", "Ge", "Ge", "Si", "Si", "Si", "Ge", "Si", "Si", "Ge", "Si", "Si", "Si", "Ge", "Ge", "Ge", "Si", "Ge", "Si", "Si", "Si", "Si", "Si", "Ge", "Ge", "Ge", "Ge", "Ge", "Si", "Si", "Si", "Si", "Si", "Ge", "Ge", "Ge", "Ge", "Ge", "Si", "Si", "Si", "Si", "Si", "Ge", "Ge", "Ge", "Ge", "Ge", "Si", "Si", "Si", "Si", "Si", "Ge", "Ge", "Ge", "Ge", "Ge", "Si", "Si", "Si", "Si", "Si", "Ge", "Ge", "Ge", "Ge", "Ge", "Si", "Si", "Si", "Si", "Si", "Ge", "Ge", "Ge", "Ge", "Ge", "Si", "Si", "Si", "Si", "Si", "Ge", "Ge", "Ge", "Ge", "Ge", "Ge", "Ge", "Ge", "Si", "Si", "Si", "Ge", "Si", "Si", "Ge", "Si", "Si", "Ge", "Ge", "Ge", "Si", "Ge", "Si", "Ge", "Si", "Ge", "Ge", "Si", "Si", "Si", "Si", "Ge", "Ge", "Ge", "Si", "Si", "Si", "Ir", "Ir", "Ir", "Ir", "Ir", "Ir", "Ir", "Ir", "Ir", "Ir", "Ir", "Ir", "Mo", "Mo", "Mo", "Mo", "Mo", "Mo", "Mo", "Mo", "Mo", "Mo", "Mo", "Mo", "Ir", "Ir", "Ir", "Ir", "Ir", "Ir", "Ir", "Ir", "Ir", "Ir", "Ir", "Ir", "Mo", "Mo", "Mo", "Mo", "Mo", "Mo", "Mo", "Mo", "Mo", "Mo", "Mo", "Mo", "Ir", "Ir", "Ir", "Ir", "Ir", "Ir", "Ir", "Ir", "Ir", "Ir", "Ir", "Ir", "Mo", "Mo", "Mo", "Mo", "Mo", "Mo", "Mo", "Mo", "Mo", "Mo", "Mo", "Mo", "Ir", "Ir", "Ir", "Ir", "Ir", "Ir"], "cartesian_positions_angstrom": [[-16.46, 3.466, -16.681], [-16.462, 0.686, -16.663], [-3.396, 0.657, -16.629], [-3.387, 3.441, -16.632], [-9.9, 0.694, -16.568], [-9.896, 3.47, -16.57], [-14.426, 2.099, -15.518], [-14.419, 4.857, -15.521], [-1.376, 2.01, -15.52], [-7.856, 4.853, -15.457], [-1.371, 4.8, -15.478], [-7.857, 2.083, -15.425], [-18.318, 2.068, -15.163], [-5.187, 2.062, -15.107], [-11.752, 4.868, -15.066], [-11.753, 2.084, -15.072], [-5.198, 4.833, -15.048], [-18.275, 4.834, -15.067], [-16.23, 3.49, -13.979], [-16.205, 0.773, -13.904], [-3.136, 3.418, -13.818], [-3.144, 0.64, -13.796], [-9.637, 3.489, -13.753], [-9.651, 0.68, -13.742], [-0.36, 3.394, -13.422], [-13.455, 0.72, -13.389], [-6.83, 0.694, -13.32], [-13.467, 3.497, -13.321], [-0.284, 0.618, -13.336], [-6.783, 3.458, -13.259], [-18.029, 1.979, -12.662], [-4.915, 2.016, -12.507], [-11.504, 2.136, -12.384], [-11.51, 4.86, -12.322], [-1.947, 2.03, -12.228], [-4.6, 4.714, -12.225], [-8.539, 2.088, -12.159], [-15.241, 4.877, -12.158], [-15.006, 2.121, -12.074], [-8.364, 4.806, -11.947], [-18.981, 4.604, -11.583], [-16.888, 3.329, -11.146], [-5.756, 1.437, -9.991], [-11.715, 0.16, -10.0], [-13.941, 1.268, -9.903], [-2.029, 1.338, -9.895], [-9.684, 1.588, -9.908], [-3.971, 5.424, -9.889], [-7.826, 0.093, -9.746], [-15.91, 5.286, -9.712], [-17.557, 1.512, -9.624], [0.039, 0.175, -9.603], [-13.725, 2.727, -7.94], [-11.776, 4.207, -8.014], [-5.862, 2.739, -7.928], [-1.979, 2.755, -7.918], [-9.795, 2.856, -7.896], [-3.932, 4.132, -7.874], [-7.794, 4.167, -7.855], [0.0, 4.15, -7.798], [-17.631, 2.791, -7.664], [-15.658, 4.1, -7.686], [-11.758, -0.03, -5.947], [-7.836, 0.011, -5.892], [-3.927, -0.007, -5.905], [-0.039, -0.008, -5.853], [-15.64, 0.037, -5.833], [-13.675, 1.413, -5.904], [-9.808, 1.402, -5.933], [-5.877, 1.394, -5.913], [-1.977, 1.402, -5.907], [-17.658, 1.332, -5.802], [-9.802, 2.772, -3.921], [-5.881, 2.772, -3.921], [-1.96, 2.772, -3.921], [-17.643, 2.772, -3.921], [-13.722, 2.772, -3.921], [-11.762, 4.158, -3.921], [-7.841, 4.158, -3.921], [-3.921, 4.158, -3.921], [0.0, 4.158, -3.921], [-15.682, 4.158, -3.921], [-7.841, 0.0, -1.96], [-3.921, 0.0, -1.96], [0.0, 0.0, -1.96], [-15.682, 0.0, -1.96], [-11.762, 0.0, -1.96], [-9.802, 1.386, -1.96], [-5.881, 1.386, -1.96], [-1.96, 1.386, -1.96], [-17.643, 1.386, -1.96], [-13.722, 1.386, -1.96], [-5.881, 2.772, 0.0], [-1.96, 2.772, 0.0], [-17.643, 2.772, 0.0], [-13.722, 2.772, 0.0], [-9.802, 2.772, 0.0], [-7.841, 4.158, 0.0], [-3.921, 4.158, 0.0], [0.0, 4.158, 0.0], [-15.682, 4.158, 0.0], [-11.762, 4.158, 0.0], [-3.921, 0.0, 1.96], [0.0, 0.0, 1.96], [-15.682, 0.0, 1.96], [-11.762, 0.0, 1.96], [-7.841, 0.0, 1.96], [-5.881, 1.386, 1.96], [-1.96, 1.386, 1.96], [-17.643, 1.386, 1.96], [-13.722, 1.386, 1.96], [-9.802, 1.386, 1.96], [-1.96, 2.772, 3.921], [-17.643, 2.772, 3.921], [-13.722, 2.772, 3.921], [-9.802, 2.772, 3.921], [-5.881, 2.772, 3.921], [-3.921, 4.158, 3.921], [0.0, 4.158, 3.921], [-15.682, 4.158, 3.921], [-11.762, 4.158, 3.921], [-7.841, 4.158, 3.921], [0.001, -0.016, 5.883], [-15.683, -0.026, 5.907], [-11.775, -0.005, 5.891], [-7.842, -0.001, 5.922], [-3.926, 0.036, 5.844], [-1.941, 1.376, 5.872], [-17.648, 1.36, 5.855], [-13.735, 1.374, 5.901], [-9.794, 1.4, 5.907], [-5.901, 1.413, 5.896], [-3.877, 4.124, 7.725], [-11.819, 4.089, 7.817], [-15.702, 4.063, 7.844], [-9.771, 2.867, 7.839], [-17.681, 2.76, 7.786], [-5.886, 2.848, 7.842], [-0.014, 4.168, 7.867], [-1.933, 2.773, 7.824], [-13.771, 2.665, 7.936], [-7.821, 4.279, 7.986], [-3.799, 5.548, 9.594], [-11.748, 5.55, 9.684], [-17.632, 1.321, 9.661], [-9.874, 1.487, 9.755], [-5.668, 1.449, 9.764], [-0.087, 5.546, 9.852], [-1.918, 1.503, 9.836], [-15.856, 5.262, 9.898], [-13.897, 1.235, 9.935], [-7.803, 0.178, 10.046], [-10.867, 4.693, 11.78], [-4.266, 4.743, 11.784], [-17.207, 4.687, 11.919], [-4.434, 2.012, 11.941], [-17.307, 1.974, 11.946], [-10.726, 1.981, 12.008], [-1.18, 4.665, 12.015], [-14.328, 4.635, 12.148], [-7.819, 2.086, 12.18], [-1.322, 1.98, 12.297], [-7.83, 4.844, 12.341], [-14.292, 1.928, 12.347], [-18.91, 3.319, 13.065], [-18.915, 0.557, 13.079], [-12.4, 3.316, 13.153], [-5.905, 3.438, 13.164], [-12.394, 0.573, 13.193], [-5.9, 0.618, 13.218], [-3.069, 3.374, 13.494], [-3.098, 0.627, 13.52], [-9.597, 3.392, 13.59], [-16.116, 0.572, 13.548], [-9.612, 0.575, 13.596], [-16.109, 3.319, 13.564], [-1.0, 4.745, 14.835], [-0.986, 1.97, 14.859], [-7.531, 2.001, 14.924], [-14.048, 4.728, 14.919], [-14.043, 1.962, 14.943], [-7.536, 4.763, 14.958], [-17.933, 4.722, 15.25], [-17.935, 1.943, 15.261], [-4.841, 2.013, 15.288], [-11.39, 1.983, 15.316], [-11.395, 4.744, 15.324], [-4.861, 4.772, 15.312], [-2.816, 3.378, 16.361], [-2.821, 0.596, 16.369], [-15.907, 3.346, 16.385], [-9.364, 3.37, 16.423], [-15.904, 0.572, 16.384], [-9.362, 0.599, 16.426], [-13.163, 3.358, 16.986], [-6.624, 3.376, 16.993], [-0.101, 3.359, 16.93], [-13.16, 0.582, 16.985], [-6.62, 0.609, 16.989], [-0.1, 0.576, 16.93], [-11.102, 1.978, 18.08], [-4.559, 1.984, 18.056], [-17.658, 1.965, 18.027], [-11.099, 4.75, 18.077], [-4.566, 4.755, 18.059], [-17.654, 4.737, 18.03], [-14.955, 1.969, 18.569], [-8.403, 1.988, 18.605], [-1.881, 1.977, 18.556], [-14.956, 4.742, 18.572], [-8.4, 4.759, 18.606], [-1.884, 4.748, 18.559], [-12.894, 3.364, 19.717], [-6.349, 3.371, 19.739], [-19.439, 3.356, 19.692], [-12.895, 0.589, 19.716], [-6.349, 0.598, 19.736], [-19.44, 0.583, 19.692], [-10.16, 3.37, 20.211], [-3.634, 3.363, 20.2], [-16.723, 3.354, 20.171], [-10.161, 0.597, 20.21], [-3.634, 0.591, 20.2], [-16.723, 0.582, 20.172], [-8.102, 1.985, 21.357], [-1.589, 1.968, 21.317], [-14.668, 1.971, 21.294], [-8.102, 4.761, 21.358], [-1.588, 4.74, 21.317], [-14.671, 4.744, 21.3], [-11.946, 1.985, 21.847], [-5.415, 1.982, 21.884], [-18.51, 1.965, 21.832], [-11.949, 4.758, 21.852], [-5.412, 4.755, 21.885], [-18.495, 4.737, 21.841], [-9.887, 3.376, 22.957], [-3.363, 3.356, 22.961], [-16.448, 3.334, 22.92], [-9.886, 0.608, 22.959], [-3.359, 0.594, 22.961], [-16.45, 0.593, 22.92]]}, "structure_relaxed_in_r2scan": {"lattice_angstrom": [[0.0, 5.545, 0.0], [-19.603, 0.0, 0.0], [2.743, 2.65, 39.941]], "species": ["Ir", "Ir", "Ir", "Ir", "Ir", "Ir", "Mo", "Mo", "Mo", "Mo", "Mo", "Mo", "Mo", "Mo", "Mo", "Mo", "Mo", "Mo", "Ir", "Ir", "Ir", "Ir", "Ir", "Ir", "Ir", "Ir", "Ir", "Ir", "Ir", "Ir", "Si", "Si", "Ge", "Ge", "Si", "Ge", "Si", "Ge", "Si", "Ge", "Ge", "Ir", "Ge", "Si", "Ge", "Ge", "Ge", "Si", "Si", "Si", "Ge", "Si", "Si", "Ge", "Si", "Si", "Si", "Ge", "Ge", "Ge", "Si", "Ge", "Si", "Si", "Si", "Si", "Si", "Ge", "Ge", "Ge", "Ge", "Ge", "Si", "Si", "Si", "Si", "Si", "Ge", "Ge", "Ge", "Ge", "Ge", "Si", "Si", "Si", "Si", "Si", "Ge", "Ge", "Ge", "Ge", "Ge", "Si", "Si", "Si", "Si", "Si", "Ge", "Ge", "Ge", "Ge", "Ge", "Si", "Si", "Si", "Si", "Si", "Ge", "Ge", "Ge", "Ge", "Ge", "Si", "Si", "Si", "Si", "Si", "Ge", "Ge", "Ge", "Ge", "Ge", "Si", "Si", "Si", "Si", "Si", "Ge", "Ge", "Ge", "Ge", "Ge", "Ge", "Ge", "Ge", "Si", "Si", "Si", "Ge", "Si", "Si", "Ge", "Si", "Si", "Ge", "Ge", "Ge", "Si", "Ge", "Si", "Ge", "Si", "Ge", "Ge", "Si", "Si", "Si", "Si", "Ge", "Ge", "Ge", "Si", "Si", "Si", "Ir", "Ir", "Ir", "Ir", "Ir", "Ir", "Ir", "Ir", "Ir", "Ir", "Ir", "Ir", "Mo", "Mo", "Mo", "Mo", "Mo", "Mo", "Mo", "Mo", "Mo", "Mo", "Mo", "Mo", "Ir", "Ir", "Ir", "Ir", "Ir", "Ir", "Ir", "Ir", "Ir", "Ir", "Ir", "Ir", "Mo", "Mo", "Mo", "Mo", "Mo", "Mo", "Mo", "Mo", "Mo", "Mo", "Mo", "Mo", "Ir", "Ir", "Ir", "Ir", "Ir", "Ir", "Ir", "Ir", "Ir", "Ir", "Ir", "Ir", "Mo", "Mo", "Mo", "Mo", "Mo", "Mo", "Mo", "Mo", "Mo", "Mo", "Mo", "Mo", "Ir", "Ir", "Ir", "Ir", "Ir", "Ir"], "cartesian_positions_angstrom": [[-16.44, 3.486, -16.601], [-16.427, 0.705, -16.571], [-3.39, 0.671, -16.562], [-3.365, 3.448, -16.554], [-9.891, 0.714, -16.506], [-9.888, 3.493, -16.503], [-14.418, 2.12, -15.406], [-14.402, 4.879, -15.419], [-1.366, 2.015, -15.458], [-7.851, 4.878, -15.399], [-1.365, 4.787, -15.408], [-7.849, 2.111, -15.35], [-18.274, 2.101, -15.079], [-5.162, 2.052, -15.039], [-11.704, 4.896, -15.004], [-11.716, 2.109, -15.018], [-5.176, 4.845, -14.983], [-18.216, 4.864, -15.019], [-16.242, 3.503, -13.891], [-16.173, 0.774, -13.781], [-3.126, 3.396, -13.76], [-3.133, 0.644, -13.725], [-9.621, 3.534, -13.683], [-9.649, 0.71, -13.693], [-0.286, 3.4, -13.371], [-13.39, 0.741, -13.287], [-6.832, 0.713, -13.273], [-13.423, 3.528, -13.234], [-0.253, 0.612, -13.246], [-6.717, 3.498, -13.195], [-17.974, 1.921, -12.573], [-4.881, 2.002, -12.433], [-11.426, 2.184, -12.33], [-11.429, 4.889, -12.277], [-1.882, 2.052, -12.185], [-4.503, 4.699, -12.164], [-8.494, 2.125, -12.114], [-15.182, 4.875, -12.08], [-14.99, 2.15, -12.054], [-8.335, 4.812, -11.889], [-18.99, 4.57, -11.511], [-16.863, 3.32, -11.073], [-5.746, 1.424, -9.981], [-11.704, 0.147, -9.959], [-13.966, 1.226, -9.884], [-2.04, 1.362, -9.866], [-9.709, 1.624, -9.907], [-3.956, 5.421, -9.849], [-7.852, 0.114, -9.714], [-15.97, 5.264, -9.673], [-17.566, 1.516, -9.562], [0.032, 0.206, -9.548], [-13.721, 2.728, -7.924], [-11.778, 4.206, -7.979], [-5.865, 2.748, -7.925], [-1.983, 2.755, -7.883], [-9.797, 2.864, -7.88], [-3.931, 4.127, -7.849], [-7.797, 4.172, -7.842], [-0.009, 4.146, -7.772], [-17.64, 2.799, -7.613], [-15.654, 4.092, -7.658], [-11.762, -0.019, -5.932], [-7.838, 0.014, -5.884], [-3.934, -0.003, -5.897], [-0.047, -0.005, -5.839], [-15.64, 0.043, -5.824], [-13.678, 1.41, -5.899], [-9.81, 1.404, -5.93], [-5.884, 1.394, -5.914], [-1.983, 1.396, -5.893], [-17.666, 1.32, -5.786], [-9.802, 2.772, -3.921], [-5.881, 2.772, -3.921], [-1.96, 2.772, -3.921], [-17.643, 2.772, -3.921], [-13.722, 2.772, -3.921], [-11.762, 4.158, -3.921], [-7.841, 4.158, -3.921], [-3.921, 4.158, -3.921], [0.0, 4.158, -3.921], [-15.682, 4.158, -3.921], [-7.841, 0.0, -1.96], [-3.921, 0.0, -1.96], [0.0, 0.0, -1.96], [-15.682, 0.0, -1.96], [-11.762, 0.0, -1.96], [-9.802, 1.386, -1.96], [-5.881, 1.386, -1.96], [-1.96, 1.386, -1.96], [-17.643, 1.386, -1.96], [-13.722, 1.386, -1.96], [-5.881, 2.772, 0.0], [-1.96, 2.772, 0.0], [-17.643, 2.772, 0.0], [-13.722, 2.772, 0.0], [-9.802, 2.772, 0.0], [-7.841, 4.158, 0.0], [-3.921, 4.158, 0.0], [0.0, 4.158, 0.0], [-15.682, 4.158, 0.0], [-11.762, 4.158, 0.0], [-3.921, 0.0, 1.96], [0.0, 0.0, 1.96], [-15.682, 0.0, 1.96], [-11.762, 0.0, 1.96], [-7.841, 0.0, 1.96], [-5.881, 1.386, 1.96], [-1.96, 1.386, 1.96], [-17.643, 1.386, 1.96], [-13.722, 1.386, 1.96], [-9.802, 1.386, 1.96], [-1.96, 2.772, 3.921], [-17.643, 2.772, 3.921], [-13.722, 2.772, 3.921], [-9.802, 2.772, 3.921], [-5.881, 2.772, 3.921], [-3.921, 4.158, 3.921], [0.0, 4.158, 3.921], [-15.682, 4.158, 3.921], [-11.762, 4.158, 3.921], [-7.841, 4.158, 3.921], [0.022, -0.017, 5.899], [-15.669, -0.007, 5.89], [-11.762, 0.007, 5.873], [-7.824, 0.006, 5.907], [-3.904, 0.038, 5.836], [-1.917, 1.372, 5.869], [-17.638, 1.365, 5.848], [-13.719, 1.373, 5.882], [-9.781, 1.398, 5.898], [-5.884, 1.404, 5.886], [-3.853, 4.102, 7.69], [-11.809, 4.102, 7.785], [-15.673, 4.094, 7.817], [-9.763, 2.882, 7.806], [-17.639, 2.779, 7.758], [-5.865, 2.845, 7.818], [0.026, 4.173, 7.906], [-1.897, 2.778, 7.807], [-13.754, 2.693, 7.884], [-7.803, 4.277, 7.953], [-3.791, 5.534, 9.53], [-11.746, 5.583, 9.632], [-17.571, 1.336, 9.623], [-9.868, 1.516, 9.723], [-5.659, 1.416, 9.716], [-0.032, 5.556, 9.916], [-1.899, 1.48, 9.8], [-15.828, 5.203, 9.913], [-13.925, 1.272, 9.888], [-7.815, 0.181, 9.988], [-10.916, 4.702, 11.714], [-4.313, 4.719, 11.695], [-17.285, 4.646, 11.848], [-4.515, 2.004, 11.897], [-17.342, 1.983, 11.885], [-10.79, 1.993, 11.934], [-1.292, 4.639, 11.984], [-14.424, 4.645, 12.099], [-7.891, 2.077, 12.157], [-1.401, 1.984, 12.205], [-7.928, 4.851, 12.245], [-14.386, 1.937, 12.259], [-18.987, 3.292, 13.005], [-18.982, 0.539, 12.948], [-12.468, 3.324, 13.058], [-5.983, 3.453, 13.074], [-12.482, 0.579, 13.087], [-5.955, 0.588, 13.164], [-3.127, 3.356, 13.412], [-3.127, 0.6, 13.402], [-9.635, 3.412, 13.487], [-16.165, 0.544, 13.468], [-9.68, 0.587, 13.526], [-16.143, 3.292, 13.486], [-1.069, 4.735, 14.768], [-1.064, 1.954, 14.787], [-7.601, 1.981, 14.858], [-14.119, 4.726, 14.851], [-14.117, 1.946, 14.858], [-7.616, 4.771, 14.875], [-17.983, 4.706, 15.148], [-17.994, 1.921, 15.147], [-4.899, 1.991, 15.185], [-11.441, 1.976, 15.211], [-11.449, 4.75, 15.213], [-4.906, 4.755, 15.223], [-2.854, 3.358, 16.293], [-2.863, 0.584, 16.295], [-15.96, 3.336, 16.312], [-9.414, 3.368, 16.339], [-15.95, 0.563, 16.308], [-9.412, 0.594, 16.35], [-13.184, 3.35, 16.877], [-6.641, 3.368, 16.883], [-0.112, 3.339, 16.821], [-13.178, 0.573, 16.874], [-6.641, 0.597, 16.882], [-0.116, 0.563, 16.824], [-11.117, 1.971, 18.03], [-4.572, 1.973, 17.994], [-17.664, 1.952, 17.978], [-11.109, 4.743, 18.015], [-4.577, 4.744, 18.008], [-17.663, 4.726, 17.977], [-14.986, 1.956, 18.465], [-8.432, 1.979, 18.499], [-1.896, 1.962, 18.463], [-14.987, 4.731, 18.46], [-8.429, 4.75, 18.503], [-1.895, 4.734, 18.463], [-12.924, 3.355, 19.614], [-6.38, 3.361, 19.633], [-19.466, 3.34, 19.593], [-12.925, 0.581, 19.611], [-6.383, 0.592, 19.633], [-19.461, 0.57, 19.596], [-10.167, 3.365, 20.132], [-3.645, 3.353, 20.117], [-16.727, 3.34, 20.084], [-10.17, 0.589, 20.133], [-3.646, 0.579, 20.114], [-16.72, 0.567, 20.092], [-8.12, 1.982, 21.278], [-1.595, 1.953, 21.238], [-14.672, 1.96, 21.231], [-8.118, 4.756, 21.276], [-1.606, 4.728, 21.23], [-14.676, 4.728, 21.237], [-11.982, 1.979, 21.715], [-5.444, 1.971, 21.753], [-18.518, 1.954, 21.726], [-11.977, 4.752, 21.726], [-5.438, 4.746, 21.754], [-18.512, 4.722, 21.728], [-9.91, 3.372, 22.894], [-3.374, 3.341, 22.882], [-16.449, 3.32, 22.842], [-9.913, 0.607, 22.89], [-3.37, 0.582, 22.882], [-16.454, 0.566, 22.846]]}}, {"contact_face": "(101)", "contact_strains_percent": [1.7, -5.3], "area_angstrom2": 87.0, "formula": "Ge52Ir50Mo40Si56", "electron_barrier_eV": 0.76, "hole_barrier_eV": 0.27, "interface_energy_J_per_m2": 0.44, "k_mesh": [4, 2, 1], "largest_force_eV_per_angstrom": 0.117, "relaxation_settled": true, "thickest_mixed_layer_angstrom": 0.0, "contact_atoms": 90, "contact_atoms_over_3.6_angstrom_from_the_semiconductors": 54, "structure_from_the_learned_potential": {"lattice_angstrom": [[3.921, 5.545, 0.0], [-11.762, 5.545, 0.0], [1.617, -0.033, 40.304]], "species": ["Mo", "Mo", "Mo", "Mo", "Mo", "Mo", "Mo", "Mo", "Mo", "Mo", "Ir", "Ir", "Ir", "Ir", "Ir", "Ir", "Ir", "Ir", "Ir", "Ir", "Si", "Si", "Si", "Si", "Ge", "Si", "Si", "Ge", "Ge", "Ge", "Si", "Ge", "Si", "Ge", "Ge", "Si", "Ge", "Si", "Si", "Ge", "Si", "Ge", "Si", "Ge", "Si", "Ge", "Si", "Si", "Si", "Si", "Ge", "Ge", "Ge", "Ge", "Si", "Si", "Si", "Si", "Ge", "Ge", "Ge", "Ge", "Si", "Si", "Si", "Si", "Ge", "Ge", "Ge", "Ge", "Si", "Si", "Si", "Si", "Ge", "Ge", "Ge", "Ge", "Si", "Si", "Si", "Si", "Ge", "Ge", "Ge", "Ge", "Si", "Si", "Si", "Si", "Ge", "Ge", "Ge", "Ge", "Si", "Si", "Si", "Si", "Ge", "Ge", "Ge", "Ge", "Ge", "Ge", "Si", "Si", "Si", "Ge", "Ge", "Si", "Si", "Ge", "Si", "Ge", "Si", "Ge", "Ge", "Si", "Ge", "Ge", "Ge", "Si", "Ge", "Si", "Si", "Si", "Si", "Si", "Ir", "Ir", "Ir", "Ir", "Ir", "Ir", "Ir", "Ir", "Ir", "Ir", "Mo", "Mo", "Mo", "Mo", "Mo", "Mo", "Mo", "Mo", "Mo", "Mo", "Ir", "Ir", "Ir", "Ir", "Ir", "Ir", "Ir", "Ir", "Ir", "Ir", "Mo", "Mo", "Mo", "Mo", "Mo", "Mo", "Mo", "Mo", "Mo", "Mo", "Ir", "Ir", "Ir", "Ir", "Ir", "Ir", "Ir", "Ir", "Ir", "Ir", "Mo", "Mo", "Mo", "Mo", "Mo", "Mo", "Mo", "Mo", "Mo", "Mo", "Ir", "Ir", "Ir", "Ir", "Ir", "Ir", "Ir", "Ir", "Ir", "Ir"], "cartesian_positions_angstrom": [[-8.664, 5.168, -15.408], [-3.208, 8.481, -15.398], [-10.239, 7.402, -15.366], [-1.616, 6.251, -15.338], [-0.059, 4.049, -15.322], [-5.487, 7.193, -15.056], [-0.74, 0.568, -14.974], [-3.902, 4.96, -14.98], [-2.352, 2.757, -14.952], [-7.036, 9.421, -14.956], [-4.966, 2.855, -13.721], [-6.459, 5.053, -13.722], [-7.972, 7.3, -13.63], [2.181, 3.988, -13.592], [0.584, 6.2, -13.565], [-10.223, 5.763, -13.243], [-4.814, 9.058, -13.26], [-3.33, 6.827, -13.232], [-1.696, 4.589, -13.122], [-0.065, 2.403, -13.114], [-5.628, 6.946, -12.411], [3.25, 5.716, -12.321], [-2.262, 2.351, -12.174], [-1.238, 6.708, -12.097], [-3.964, 4.566, -12.091], [-8.152, 5.469, -12.066], [-9.694, 7.776, -11.985], [-7.03, 9.12, -11.937], [0.403, 4.434, -11.739], [-6.654, 3.34, -11.702], [-0.123, 0.19, -9.924], [-5.826, 6.87, -9.903], [-3.91, 5.436, -9.795], [-2.051, 1.595, -9.757], [-1.823, 6.685, -9.748], [-7.874, 5.657, -9.76], [-9.835, 7.031, -9.701], [0.202, 5.444, -9.56], [-5.899, 8.345, -7.988], [-7.855, 9.77, -7.973], [-1.938, 8.262, -7.911], [-7.824, 4.111, -7.923], [-1.978, 2.836, -7.754], [-3.948, 4.15, -7.795], [-9.761, 8.336, -7.749], [0.047, 4.097, -7.658], [-7.81, 5.501, -5.924], [-3.96, 5.577, -5.872], [0.023, -0.019, -5.923], [-0.005, 5.589, -5.82], [-5.906, 6.982, -5.948], [-1.983, 6.942, -5.894], [-9.76, 6.89, -5.854], [-1.938, 1.375, -5.863], [-5.881, 8.317, -3.921], [-5.881, 2.772, -3.921], [1.96, 2.772, -3.921], [-1.96, 2.772, -3.921], [-7.841, 4.158, -3.921], [-3.921, 4.158, -3.921], [-7.841, 9.703, -3.921], [0.0, 4.158, -3.921], [-7.841, 5.545, -1.96], [-3.921, 5.545, -1.96], [0.0, 0.0, -1.96], [0.0, 5.545, -1.96], [-5.881, 6.931, -1.96], [-1.96, 6.931, -1.96], [-9.802, 6.931, -1.96], [-1.96, 1.386, -1.96], [-5.881, 8.317, 0.0], [-5.881, 2.772, 0.0], [1.96, 2.772, 0.0], [-1.96, 2.772, 0.0], [-7.841, 4.158, 0.0], [-3.921, 4.158, 0.0], [-7.841, 9.703, 0.0], [0.0, 4.158, 0.0], [-7.841, 5.545, 1.96], [-3.921, 5.545, 1.96], [0.0, 0.0, 1.96], [0.0, 5.545, 1.96], [-5.881, 6.931, 1.96], [-1.96, 6.931, 1.96], [-9.802, 6.931, 1.96], [-1.96, 1.386, 1.96], [-5.881, 8.317, 3.921], [-5.881, 2.772, 3.921], [1.96, 2.772, 3.921], [-1.96, 2.772, 3.921], [-7.841, 4.158, 3.921], [-3.921, 4.158, 3.921], [-7.841, 9.703, 3.921], [0.0, 4.158, 3.921], [-7.888, 5.593, 5.836], [-3.931, 5.562, 5.854], [0.014, -0.05, 5.952], [0.026, 5.532, 5.902], [-5.904, 6.941, 5.908], [-1.943, 6.896, 5.833], [-9.844, 6.976, 5.923], [-1.923, 1.366, 5.892], [-7.875, 4.111, 7.692], [-3.873, 4.089, 7.732], [-5.902, 2.827, 7.692], [-1.919, 2.76, 7.852], [1.919, 2.816, 7.926], [-0.034, 4.23, 7.933], [-7.846, 9.668, 7.988], [-5.88, 8.258, 7.936], [-7.796, 5.465, 9.601], [-2.12, 7.104, 9.651], [-3.782, 5.396, 9.689], [-9.779, 6.781, 9.714], [-0.12, 5.787, 9.826], [-5.74, 6.732, 9.836], [-1.95, 1.514, 9.892], [3.862, 5.57, 9.949], [0.741, 3.567, 11.683], [-7.925, 4.616, 11.814], [-6.737, 8.878, 11.933], [-2.327, 7.968, 11.943], [-3.553, 4.525, 12.002], [-9.492, 6.964, 12.073], [-0.719, 5.727, 12.097], [-1.842, 2.245, 12.308], [-5.238, 6.752, 12.327], [3.657, 5.496, 12.376], [-4.133, 2.303, 13.118], [-5.781, 4.497, 13.117], [1.375, 5.61, 13.246], [-8.925, 8.92, 13.255], [-7.419, 6.672, 13.236], [-4.109, 8.446, 13.587], [-2.494, 6.247, 13.62], [-9.666, 5.125, 13.626], [0.557, 1.828, 13.69], [-0.911, 4.034, 13.724], [-6.685, 8.552, 14.944], [-3.513, 4.14, 14.946], [-5.105, 6.331, 14.969], [-1.966, 1.931, 15.024], [3.541, 5.237, 15.046], [-5.808, 2.845, 15.32], [-0.319, 6.188, 15.353], [-7.388, 5.036, 15.356], [1.254, 3.948, 15.407], [-8.975, 7.263, 15.399], [-1.211, 3.983, 16.544], [-2.778, 6.192, 16.502], [-4.352, 8.397, 16.484], [-9.839, 5.064, 16.527], [0.346, 1.755, 16.557], [-3.512, 2.617, 17.11], [-5.077, 4.819, 17.094], [-6.65, 7.036, 17.095], [-8.214, 9.247, 17.126], [1.975, 5.937, 17.139], [-2.095, 8.173, 18.204], [-7.578, 4.843, 18.209], [-9.151, 7.058, 18.229], [1.049, 3.74, 18.238], [-0.522, 5.962, 18.223], [-2.802, 4.642, 18.738], [-4.369, 6.854, 18.722], [-5.933, 9.068, 18.736], [-11.425, 5.743, 18.756], [-1.234, 2.424, 18.759], [-3.72, 2.431, 19.897], [-5.288, 4.65, 19.885], [-6.856, 6.867, 19.888], [-8.423, 9.084, 19.908], [1.771, 5.758, 19.914], [-2.103, 6.644, 20.397], [-3.671, 8.862, 20.394], [-9.159, 5.535, 20.413], [1.035, 2.207, 20.421], [-0.532, 4.426, 20.415], [-4.586, 6.658, 21.547], [-6.159, 8.879, 21.563], [-11.644, 5.548, 21.581], [-1.45, 2.219, 21.576], [-3.017, 4.434, 21.55], [-5.301, 3.114, 22.072], [-6.861, 5.342, 22.072], [-8.433, 7.559, 22.092], [1.764, 4.231, 22.103], [0.195, 6.443, 22.092], [-2.307, 6.459, 23.179], [-3.882, 8.699, 23.172], [-9.364, 5.367, 23.206], [0.826, 2.042, 23.209], [-0.743, 4.246, 23.204], [-4.601, 5.1, 23.744], [-6.174, 7.338, 23.768], [-7.742, 9.554, 23.815], [2.451, 6.211, 23.813], [-3.041, 2.879, 23.771]]}, "structure_relaxed_in_r2scan": {"lattice_angstrom": [[3.921, 5.545, 0.0], [-11.762, 5.545, 0.0], [1.564, -0.041, 40.256]], "species": ["Mo", "Mo", "Mo", "Mo", "Mo", "Mo", "Mo", "Mo", "Mo", "Mo", "Ir", "Ir", "Ir", "Ir", "Ir", "Ir", "Ir", "Ir", "Ir", "Ir", "Si", "Si", "Si", "Si", "Ge", "Si", "Si", "Ge", "Ge", "Ge", "Si", "Ge", "Si", "Ge", "Ge", "Si", "Ge", "Si", "Si", "Ge", "Si", "Ge", "Si", "Ge", "Si", "Ge", "Si", "Si", "Si", "Si", "Ge", "Ge", "Ge", "Ge", "Si", "Si", "Si", "Si", "Ge", "Ge", "Ge", "Ge", "Si", "Si", "Si", "Si", "Ge", "Ge", "Ge", "Ge", "Si", "Si", "Si", "Si", "Ge", "Ge", "Ge", "Ge", "Si", "Si", "Si", "Si", "Ge", "Ge", "Ge", "Ge", "Si", "Si", "Si", "Si", "Ge", "Ge", "Ge", "Ge", "Si", "Si", "Si", "Si", "Ge", "Ge", "Ge", "Ge", "Ge", "Ge", "Si", "Si", "Si", "Ge", "Ge", "Si", "Si", "Ge", "Si", "Ge", "Si", "Ge", "Ge", "Si", "Ge", "Ge", "Ge", "Si", "Ge", "Si", "Si", "Si", "Si", "Si", "Ir", "Ir", "Ir", "Ir", "Ir", "Ir", "Ir", "Ir", "Ir", "Ir", "Mo", "Mo", "Mo", "Mo", "Mo", "Mo", "Mo", "Mo", "Mo", "Mo", "Ir", "Ir", "Ir", "Ir", "Ir", "Ir", "Ir", "Ir", "Ir", "Ir", "Mo", "Mo", "Mo", "Mo", "Mo", "Mo", "Mo", "Mo", "Mo", "Mo", "Ir", "Ir", "Ir", "Ir", "Ir", "Ir", "Ir", "Ir", "Ir", "Ir", "Mo", "Mo", "Mo", "Mo", "Mo", "Mo", "Mo", "Mo", "Mo", "Mo", "Ir", "Ir", "Ir", "Ir", "Ir", "Ir", "Ir", "Ir", "Ir", "Ir"], "cartesian_positions_angstrom": [[-8.638, 5.19, -15.392], [-3.191, 8.487, -15.38], [-10.237, 7.412, -15.361], [-1.594, 6.267, -15.326], [-0.046, 4.073, -15.337], [-5.48, 7.177, -15.048], [-0.74, 0.534, -14.968], [-3.887, 4.939, -14.962], [-2.354, 2.722, -14.946], [-7.039, 9.405, -14.93], [-4.957, 2.844, -13.706], [-6.409, 5.061, -13.683], [-7.944, 7.303, -13.594], [2.202, 3.982, -13.57], [0.616, 6.202, -13.519], [-10.225, 5.764, -13.247], [-4.797, 9.068, -13.273], [-3.349, 6.825, -13.237], [-1.69, 4.589, -13.156], [-0.068, 2.409, -13.142], [-5.667, 6.988, -12.373], [3.226, 5.748, -12.309], [-2.25, 2.36, -12.146], [-1.245, 6.692, -12.076], [-3.959, 4.556, -12.093], [-8.148, 5.466, -12.04], [-9.702, 7.769, -11.96], [-7.056, 9.15, -11.889], [0.392, 4.417, -11.716], [-6.658, 3.336, -11.636], [-0.153, 0.197, -9.927], [-5.841, 6.875, -9.888], [-3.924, 5.425, -9.799], [-2.083, 1.62, -9.742], [-1.825, 6.653, -9.734], [-7.881, 5.649, -9.735], [-9.852, 7.026, -9.694], [0.208, 5.427, -9.531], [-5.907, 8.354, -7.978], [-7.875, 9.776, -7.974], [-1.944, 8.245, -7.902], [-7.829, 4.106, -7.911], [-1.99, 2.846, -7.737], [-3.963, 4.148, -7.793], [-9.771, 8.329, -7.733], [0.043, 4.087, -7.634], [-7.811, 5.495, -5.919], [-3.97, 5.575, -5.876], [0.017, -0.016, -5.922], [-0.01, 5.585, -5.816], [-5.914, 6.983, -5.948], [-1.987, 6.938, -5.889], [-9.757, 6.884, -5.851], [-1.944, 1.374, -5.861], [-5.881, 8.317, -3.921], [-5.881, 2.772, -3.921], [1.96, 2.772, -3.921], [-1.96, 2.772, -3.921], [-7.841, 4.158, -3.921], [-3.921, 4.158, -3.921], [-7.841, 9.703, -3.921], [0.0, 4.158, -3.921], [-7.841, 5.545, -1.96], [-3.921, 5.545, -1.96], [0.0, 0.0, -1.96], [0.0, 5.545, -1.96], [-5.881, 6.931, -1.96], [-1.96, 6.931, -1.96], [-9.802, 6.931, -1.96], [-1.96, 1.386, -1.96], [-5.881, 8.317, 0.0], [-5.881, 2.772, 0.0], [1.96, 2.772, 0.0], [-1.96, 2.772, 0.0], [-7.841, 4.158, 0.0], [-3.921, 4.158, 0.0], [-7.841, 9.703, 0.0], [0.0, 4.158, 0.0], [-7.841, 5.545, 1.96], [-3.921, 5.545, 1.96], [0.0, 0.0, 1.96], [0.0, 5.545, 1.96], [-5.881, 6.931, 1.96], [-1.96, 6.931, 1.96], [-9.802, 6.931, 1.96], [-1.96, 1.386, 1.96], [-5.881, 8.317, 3.921], [-5.881, 2.772, 3.921], [1.96, 2.772, 3.921], [-1.96, 2.772, 3.921], [-7.841, 4.158, 3.921], [-3.921, 4.158, 3.921], [-7.841, 9.703, 3.921], [0.0, 4.158, 3.921], [-7.887, 5.596, 5.836], [-3.923, 5.557, 5.857], [0.024, -0.049, 5.95], [0.028, 5.534, 5.898], [-5.895, 6.94, 5.909], [-1.938, 6.896, 5.832], [-9.84, 6.984, 5.922], [-1.914, 1.364, 5.894], [-7.859, 4.123, 7.686], [-3.866, 4.082, 7.727], [-5.899, 2.833, 7.677], [-1.906, 2.766, 7.845], [1.934, 2.827, 7.913], [-0.023, 4.248, 7.931], [-7.828, 9.668, 7.986], [-5.855, 8.259, 7.936], [-7.785, 5.472, 9.602], [-2.126, 7.132, 9.645], [-3.757, 5.39, 9.679], [-9.77, 6.8, 9.699], [-0.124, 5.811, 9.81], [-5.722, 6.733, 9.851], [-1.943, 1.521, 9.896], [3.881, 5.573, 9.933], [0.77, 3.584, 11.633], [-7.902, 4.618, 11.807], [-6.725, 8.847, 11.898], [-2.292, 7.985, 11.929], [-3.547, 4.539, 12.01], [-9.48, 6.972, 12.055], [-0.693, 5.749, 12.087], [-1.807, 2.233, 12.292], [-5.218, 6.73, 12.33], [3.709, 5.454, 12.354], [-4.107, 2.31, 13.147], [-5.765, 4.487, 13.17], [1.407, 5.606, 13.264], [-8.928, 8.91, 13.284], [-7.406, 6.659, 13.263], [-4.112, 8.448, 13.575], [-2.486, 6.259, 13.612], [-9.685, 5.119, 13.595], [0.514, 1.82, 13.652], [-0.915, 4.043, 13.717], [-6.66, 8.565, 14.929], [-3.502, 4.175, 14.947], [-5.087, 6.364, 14.983], [-1.96, 1.949, 15.025], [3.556, 5.254, 15.055], [-5.8, 2.82, 15.351], [-0.316, 6.172, 15.353], [-7.368, 5.026, 15.374], [1.251, 3.941, 15.41], [-8.971, 7.245, 15.406], [-1.197, 3.98, 16.582], [-2.771, 6.189, 16.539], [-4.341, 8.402, 16.53], [-9.84, 5.06, 16.552], [0.363, 1.751, 16.573], [-3.528, 2.617, 17.079], [-5.096, 4.821, 17.074], [-6.665, 7.04, 17.068], [-8.234, 9.243, 17.107], [1.958, 5.933, 17.108], [-2.109, 8.177, 18.207], [-7.599, 4.851, 18.225], [-9.169, 7.056, 18.229], [1.026, 3.739, 18.247], [-0.544, 5.962, 18.229], [-2.808, 4.643, 18.728], [-4.374, 6.853, 18.71], [-5.938, 9.069, 18.725], [-11.431, 5.742, 18.738], [-1.239, 2.422, 18.75], [-3.717, 2.437, 19.887], [-5.287, 4.656, 19.878], [-6.852, 6.876, 19.877], [-8.417, 9.093, 19.899], [1.776, 5.765, 19.902], [-2.131, 6.632, 20.382], [-3.7, 8.847, 20.374], [-9.187, 5.52, 20.392], [1.012, 2.195, 20.399], [-0.558, 4.416, 20.392], [-4.606, 6.651, 21.536], [-6.178, 8.872, 21.544], [-11.663, 5.545, 21.559], [-1.468, 2.213, 21.557], [-3.039, 4.428, 21.531], [-5.303, 3.109, 22.028], [-6.869, 5.339, 22.04], [-8.438, 7.545, 22.045], [1.753, 4.219, 22.068], [0.188, 6.439, 22.056], [-2.315, 6.456, 23.182], [-3.884, 8.696, 23.16], [-9.378, 5.357, 23.198], [0.818, 2.034, 23.2], [-0.75, 4.241, 23.203], [-4.648, 5.093, 23.695], [-6.199, 7.335, 23.714], [-7.776, 9.538, 23.735], [2.412, 6.204, 23.747], [-3.08, 2.877, 23.703]]}}, {"contact_face": "(001)", "contact_strains_percent": [2.3, -3.5], "area_angstrom2": 108.7, "formula": "Ge64Ir56Mo36Si65", "electron_barrier_eV": 0.73, "hole_barrier_eV": 0.31, "interface_energy_J_per_m2": 0.5, "rough_electron_barriers_at_the_semiconductors_upper_and_lower_faces_from_the_field_in_its_middle_eV": [0.55, 0.91], "depth_of_the_deepest_atom_whose_bonding_differs_from_the_bulks_angstrom": 4.0, "k_mesh": [4, 2, 1], "largest_force_eV_per_angstrom": 0.179, "relaxation_settled": true, "thickest_mixed_layer_angstrom": 2.8, "contact_atoms": 92, "contact_atoms_over_3.6_angstrom_from_the_semiconductors": 39, "structure_from_the_learned_potential": {"lattice_angstrom": [[-7.841, 5.545, 0.0], [-3.921, -11.089, 0.0], [1.269, 3.806, 36.173]], "species": ["Mo", "Mo", "Mo", "Mo", "Mo", "Mo", "Mo", "Mo", "Mo", "Ir", "Ir", "Ir", "Ir", "Ir", "Ir", "Ir", "Ir", "Ir", "Ge", "Si", "Ge", "Ge", "Ir", "Ir", "Ir", "Si", "Si", "Si", "Si", "Ir", "Ir", "Ge", "Ir", "Si", "Ge", "Si", "Ir", "Ir", "Ir", "Ge", "Ge", "Si", "Si", "Si", "Ge", "Ge", "Ir", "Si", "Si", "Si", "Si", "Si", "Ge", "Ge", "Ge", "Ge", "Ge", "Si", "Si", "Si", "Si", "Si", "Ge", "Ge", "Ge", "Ge", "Ge", "Si", "Si", "Si", "Si", "Si", "Ge", "Ge", "Ge", "Ge", "Ge", "Si", "Si", "Si", "Si", "Si", "Ge", "Ge", "Ge", "Ge", "Ge", "Si", "Si", "Si", "Si", "Si", "Ge", "Ge", "Ge", "Ge", "Ge", "Si", "Si", "Si", "Si", "Si", "Ge", "Ge", "Ge", "Ge", "Ge", "Si", "Si", "Si", "Si", "Si", "Ge", "Ge", "Ge", "Ge", "Ge", "Si", "Si", "Si", "Si", "Si", "Ge", "Ge", "Ge", "Ge", "Ge", "Ge", "Ge", "Ge", "Si", "Si", "Ge", "Ge", "Si", "Si", "Si", "Si", "Ge", "Si", "Ge", "Ge", "Ir", "Si", "Ge", "Si", "Ge", "Si", "Ge", "Ge", "Ge", "Si", "Ir", "Ir", "Si", "Ge", "Ge", "Ir", "Ir", "Ir", "Si", "Si", "Ir", "Ir", "Ir", "Si", "Ir", "Ir", "Ir", "Ir", "Ir", "Ir", "Ir", "Ir", "Ir", "Ir", "Mo", "Mo", "Mo", "Mo", "Mo", "Mo", "Mo", "Mo", "Mo", "Mo", "Mo", "Mo", "Mo", "Mo", "Mo", "Mo", "Mo", "Mo", "Ir", "Ir", "Ir", "Ir", "Ir", "Ir", "Ir", "Ir", "Ir", "Ir", "Ir", "Ir", "Ir", "Ir", "Ir", "Ir", "Ir", "Ir", "Mo", "Mo", "Mo", "Mo", "Mo", "Mo", "Mo", "Mo", "Mo"], "cartesian_positions_angstrom": [[-6.065, 1.53, -14.823], [-7.336, 3.904, -14.714], [-8.657, -2.876, -14.671], [-4.738, -1.052, -14.738], [-9.935, -0.398, -14.658], [-4.811, -10.223, -14.621], [-3.446, -3.473, -14.647], [-7.406, -5.323, -14.587], [-6.111, -7.778, -14.663], [-3.456, -8.067, -13.944], [-8.678, -7.513, -13.882], [-4.83, -5.665, -13.879], [-7.277, -0.638, -13.911], [-8.578, 1.77, -13.919], [-6.055, -3.111, -13.847], [-10.063, -4.971, -13.704], [-3.54, 1.08, -13.85], [-2.193, -1.358, -13.632], [-8.04, 4.962, -12.299], [-9.689, -2.093, -12.227], [-5.649, 0.683, -12.415], [-3.282, -5.25, -12.089], [-6.826, -6.493, -11.944], [-6.721, 2.896, -11.865], [-8.14, -3.933, -11.9], [-9.17, -6.342, -11.892], [-5.747, -4.415, -11.929], [-1.666, -3.101, -11.903], [-2.445, 2.227, -12.139], [-8.734, 0.047, -11.745], [-3.962, -2.839, -11.714], [-6.78, -1.833, -11.704], [-4.017, -9.358, -11.592], [-3.252, -0.322, -11.771], [-5.22, -7.474, -10.38], [-9.836, -3.56, -10.263], [-2.947, -6.697, -10.107], [-5.154, -0.546, -10.266], [-2.476, 1.153, -9.896], [-8.161, 2.139, -9.897], [-7.551, -5.232, -9.697], [-3.566, -4.3, -9.599], [-7.492, -0.132, -9.714], [-4.131, -10.622, -9.556], [-5.153, 1.951, -9.971], [-5.664, -4.1, -8.429], [-9.845, -5.074, -8.532], [-2.128, -2.908, -8.198], [-5.76, -1.809, -8.384], [-6.031, -8.452, -7.984], [-9.808, -2.797, -7.868], [-5.876, 2.856, -7.82], [-7.862, 4.2, -7.859], [-3.975, -7.08, -7.784], [-3.417, -0.769, -8.276], [-7.872, -6.882, -7.683], [-7.957, -1.282, -7.692], [-3.887, -0.009, -5.962], [-7.829, -5.513, -5.78], [-0.038, 0.015, -5.863], [-3.897, -5.586, -5.89], [-7.898, 0.117, -5.816], [-5.843, -4.238, -5.905], [-5.86, 1.386, -5.899], [-2.02, -4.059, -5.979], [-1.984, 1.427, -5.868], [-9.807, -4.2, -5.825], [-5.881, -8.317, -3.921], [-5.881, -2.772, -3.921], [-9.802, -2.772, -3.921], [-1.96, -2.772, -3.921], [-5.881, 2.772, -3.921], [-3.921, -1.386, -3.921], [-7.841, -6.931, -3.921], [-7.841, 4.158, -3.921], [-3.921, -6.931, -3.921], [-7.841, -1.386, -3.921], [-3.921, -5.545, -1.96], [-3.921, 0.0, -1.96], [-7.841, 0.0, -1.96], [-11.762, -5.545, -1.96], [-7.841, -5.545, -1.96], [-1.96, 1.386, -1.96], [-5.881, -4.158, -1.96], [-9.802, -4.158, -1.96], [-1.96, -4.158, -1.96], [-5.881, 1.386, -1.96], [-1.96, -2.772, 0.0], [-5.881, -8.317, 0.0], [-5.881, 2.772, 0.0], [-9.802, -2.772, 0.0], [-5.881, -2.772, 0.0], [-3.921, -6.931, 0.0], [-3.921, -1.386, 0.0], [-7.841, -1.386, 0.0], [-7.841, 4.158, 0.0], [-7.841, -6.931, 0.0], [-11.762, -5.545, 1.96], [-3.921, -5.545, 1.96], [-7.841, -5.545, 1.96], [-7.841, 0.0, 1.96], [-3.921, 0.0, 1.96], [-1.96, -4.158, 1.96], [-1.96, 1.386, 1.96], [-5.881, 1.386, 1.96], [-9.802, -4.158, 1.96], [-5.881, -4.158, 1.96], [-9.802, -2.772, 3.921], [-1.96, -2.772, 3.921], [-5.881, -2.772, 3.921], [-5.881, 2.772, 3.921], [-5.881, -8.317, 3.921], [-7.841, 4.158, 3.921], [-3.921, -6.931, 3.921], [-7.841, -6.931, 3.921], [-7.841, -1.386, 3.921], [-3.921, -1.386, 3.921], [-7.837, 0.052, 5.882], [0.007, -0.079, 5.925], [-3.918, -0.037, 5.957], [-7.833, -5.592, 5.923], [-3.969, -5.471, 5.837], [-9.803, -4.233, 5.748], [-1.98, -4.104, 5.938], [-5.915, -4.098, 5.941], [-5.857, 1.375, 5.91], [-1.938, 1.311, 5.862], [-7.817, -7.216, 7.762], [-4.031, -6.94, 7.701], [-7.822, 4.102, 7.944], [-2.004, -2.715, 7.952], [-5.861, -2.701, 7.955], [-7.807, -1.305, 7.85], [-3.921, -1.274, 8.063], [-5.833, -8.489, 7.865], [-5.923, 2.645, 7.994], [-9.812, -2.529, 7.394], [-7.763, -5.43, 9.313], [-9.706, -4.168, 8.978], [-3.947, -5.628, 9.686], [-2.068, -4.217, 9.818], [-5.884, -4.162, 9.898], [-8.962, -7.134, 10.29], [-8.059, -0.108, 9.976], [-6.076, 1.444, 10.195], [-7.421, 5.47, 9.913], [-1.539, 1.344, 9.927], [-3.508, -0.254, 10.331], [-8.879, -2.89, 10.759], [-7.394, -8.204, 11.872], [-3.524, -6.488, 11.904], [-8.39, -5.756, 12.125], [-6.289, 2.985, 12.481], [-7.095, -3.67, 12.241], [-2.681, -9.14, 12.224], [-0.991, -2.21, 12.09], [-5.989, -1.444, 12.202], [0.272, -0.163, 12.355], [-4.739, 0.705, 12.176], [-8.505, -1.046, 12.222], [-4.665, -3.945, 12.343], [-7.489, 1.018, 12.431], [-3.465, -1.741, 12.326], [-4.964, -8.672, 12.328], [-2.22, -4.244, 12.415], [-2.15, 0.314, 12.404], [-6.006, -6.16, 12.63], [-9.339, -4.609, 14.039], [-8.122, -7.083, 14.178], [-2.811, -7.657, 14.081], [-6.737, -0.278, 14.294], [-5.405, -2.73, 14.29], [-4.065, -5.219, 14.299], [-8.132, 2.185, 14.389], [-2.925, 1.568, 14.255], [-1.564, -0.937, 14.338], [-6.741, -4.933, 14.974], [-8.056, -2.471, 14.971], [-4.139, -9.824, 14.934], [-5.46, -7.381, 14.991], [-1.52, -5.56, 15.035], [-6.754, 4.346, 15.002], [-4.142, -0.591, 15.073], [-2.844, -3.07, 15.102], [-5.48, 1.903, 15.047], [-0.878, -2.123, 16.719], [-3.496, -6.463, 16.643], [-7.415, 0.936, 16.701], [-10.036, -3.361, 16.562], [-6.112, -1.52, 16.686], [-2.181, 0.354, 16.649], [-8.718, -5.821, 16.593], [-4.804, -3.997, 16.667], [-7.405, -8.296, 16.644], [-3.493, -11.038, 17.413], [-2.19, -4.307, 17.45], [-6.105, 3.113, 17.416], [-8.724, -1.235, 17.416], [-4.798, 0.643, 17.442], [-4.792, -8.607, 17.418], [-7.421, -3.673, 17.406], [-3.501, -1.809, 17.446], [-6.101, -6.148, 17.414], [-1.538, -0.9, 19.138], [-4.14, -5.226, 19.122], [-8.084, 2.176, 19.123], [-2.839, -7.666, 19.123], [-6.776, -0.283, 19.138], [-2.835, 1.548, 19.146], [-9.374, -4.569, 19.068], [-5.46, -2.741, 19.132], [-8.06, -7.067, 19.078], [-6.77, 4.329, 19.817], [-1.54, -5.533, 19.924], [-5.481, 1.887, 19.862], [-8.056, -2.43, 19.929], [-4.17, -0.594, 19.929], [-4.152, -9.833, 19.901], [-6.725, -4.918, 19.831], [-2.855, -3.055, 19.89], [-5.427, -7.38, 19.897]]}, "structure_relaxed_in_r2scan": {"lattice_angstrom": [[-7.841, 5.545, 0.0], [-3.921, -11.089, 0.0], [1.278, 3.729, 35.954]], "species": ["Mo", "Mo", "Mo", "Mo", "Mo", "Mo", "Mo", "Mo", "Mo", "Ir", "Ir", "Ir", "Ir", "Ir", "Ir", "Ir", "Ir", "Ir", "Ge", "Si", "Ge", "Ge", "Ir", "Ir", "Ir", "Si", "Si", "Si", "Si", "Ir", "Ir", "Ge", "Ir", "Si", "Ge", "Si", "Ir", "Ir", "Ir", "Ge", "Ge", "Si", "Si", "Si", "Ge", "Ge", "Ir", "Si", "Si", "Si", "Si", "Si", "Ge", "Ge", "Ge", "Ge", "Ge", "Si", "Si", "Si", "Si", "Si", "Ge", "Ge", "Ge", "Ge", "Ge", "Si", "Si", "Si", "Si", "Si", "Ge", "Ge", "Ge", "Ge", "Ge", "Si", "Si", "Si", "Si", "Si", "Ge", "Ge", "Ge", "Ge", "Ge", "Si", "Si", "Si", "Si", "Si", "Ge", "Ge", "Ge", "Ge", "Ge", "Si", "Si", "Si", "Si", "Si", "Ge", "Ge", "Ge", "Ge", "Ge", "Si", "Si", "Si", "Si", "Si", "Ge", "Ge", "Ge", "Ge", "Ge", "Si", "Si", "Si", "Si", "Si", "Ge", "Ge", "Ge", "Ge", "Ge", "Ge", "Ge", "Ge", "Si", "Si", "Ge", "Ge", "Si", "Si", "Si", "Si", "Ge", "Si", "Ge", "Ge", "Ir", "Si", "Ge", "Si", "Ge", "Si", "Ge", "Ge", "Ge", "Si", "Ir", "Ir", "Si", "Ge", "Ge", "Ir", "Ir", "Ir", "Si", "Si", "Ir", "Ir", "Ir", "Si", "Ir", "Ir", "Ir", "Ir", "Ir", "Ir", "Ir", "Ir", "Ir", "Ir", "Mo", "Mo", "Mo", "Mo", "Mo", "Mo", "Mo", "Mo", "Mo", "Mo", "Mo", "Mo", "Mo", "Mo", "Mo", "Mo", "Mo", "Mo", "Ir", "Ir", "Ir", "Ir", "Ir", "Ir", "Ir", "Ir", "Ir", "Ir", "Ir", "Ir", "Ir", "Ir", "Ir", "Ir", "Ir", "Ir", "Mo", "Mo", "Mo", "Mo", "Mo", "Mo", "Mo", "Mo", "Mo"], "cartesian_positions_angstrom": [[-6.078, 1.594, -14.614], [-7.356, 3.924, -14.582], [-8.693, -2.84, -14.546], [-4.75, -0.976, -14.568], [-9.984, -0.346, -14.572], [-4.79, -10.21, -14.534], [-3.501, -3.405, -14.556], [-7.453, -5.251, -14.457], [-6.113, -7.759, -14.462], [-3.453, -8.042, -13.75], [-8.723, -7.433, -13.648], [-4.849, -5.587, -13.715], [-7.339, -0.602, -13.797], [-8.647, 1.815, -13.846], [-6.106, -3.051, -13.755], [-10.04, -4.982, -13.715], [-3.472, 1.172, -13.561], [-2.209, -1.329, -13.603], [-7.995, 4.961, -12.26], [-9.388, -1.695, -12.26], [-5.725, 0.63, -12.252], [-3.065, -4.86, -12.197], [-6.952, -6.218, -11.815], [-6.87, 2.768, -11.784], [-8.285, -3.776, -11.884], [-9.37, -6.176, -11.555], [-5.822, -4.186, -11.748], [-1.56, -2.791, -11.689], [-3.199, 2.563, -11.553], [-8.581, 0.41, -11.544], [-3.971, -2.693, -11.597], [-6.829, -1.762, -11.46], [-4.925, -9.382, -11.853], [-3.282, -0.338, -11.657], [-4.716, -7.009, -11.5], [-10.621, -3.189, -10.862], [-2.857, -6.343, -10.151], [-5.198, -0.464, -10.063], [-2.728, 0.978, -9.705], [-8.146, 2.626, -9.424], [-7.41, -5.344, -9.551], [-3.652, -4.154, -9.538], [-7.516, 0.249, -9.473], [-4.386, -10.658, -9.892], [-5.198, 2.035, -9.866], [-5.693, -4.081, -8.334], [-9.822, -4.851, -9.503], [-2.35, -2.922, -8.081], [-6.032, -1.822, -8.405], [-5.906, -8.55, -8.033], [-9.857, -3.069, -7.928], [-5.701, 2.908, -7.708], [-7.26, 4.679, -8.041], [-3.918, -7.136, -8.012], [-3.499, -0.77, -8.1], [-7.655, -6.941, -7.612], [-8.218, -1.296, -7.758], [-3.913, 0.04, -5.869], [-7.814, -5.495, -5.773], [-0.012, 0.026, -5.867], [-3.901, -5.691, -5.964], [-7.942, 0.074, -5.844], [-5.806, -4.268, -5.848], [-5.911, 1.377, -5.883], [-2.061, -4.097, -5.943], [-1.959, 1.442, -5.874], [-9.793, -4.167, -5.81], [-5.881, -8.317, -3.921], [-5.881, -2.772, -3.921], [-9.802, -2.772, -3.921], [-1.96, -2.772, -3.921], [-5.881, 2.772, -3.921], [-3.921, -1.386, -3.921], [-7.841, -6.931, -3.921], [-7.841, 4.158, -3.921], [-3.921, -6.931, -3.921], [-7.841, -1.386, -3.921], [-3.921, -5.545, -1.96], [-3.921, 0.0, -1.96], [-7.841, 0.0, -1.96], [-11.762, -5.545, -1.96], [-7.841, -5.545, -1.96], [-1.96, 1.386, -1.96], [-5.881, -4.158, -1.96], [-9.802, -4.158, -1.96], [-1.96, -4.158, -1.96], [-5.881, 1.386, -1.96], [-1.96, -2.772, 0.0], [-5.881, -8.317, 0.0], [-5.881, 2.772, 0.0], [-9.802, -2.772, 0.0], [-5.881, -2.772, 0.0], [-3.921, -6.931, 0.0], [-3.921, -1.386, 0.0], [-7.841, -1.386, 0.0], [-7.841, 4.158, 0.0], [-7.841, -6.931, 0.0], [-11.762, -5.545, 1.96], [-3.921, -5.545, 1.96], [-7.841, -5.545, 1.96], [-7.841, 0.0, 1.96], [-3.921, 0.0, 1.96], [-1.96, -4.158, 1.96], [-1.96, 1.386, 1.96], [-5.881, 1.386, 1.96], [-9.802, -4.158, 1.96], [-5.881, -4.158, 1.96], [-9.802, -2.772, 3.921], [-1.96, -2.772, 3.921], [-5.881, -2.772, 3.921], [-5.881, 2.772, 3.921], [-5.881, -8.317, 3.921], [-7.841, 4.158, 3.921], [-3.921, -6.931, 3.921], [-7.841, -6.931, 3.921], [-7.841, -1.386, 3.921], [-3.921, -1.386, 3.921], [-7.822, 0.047, 5.877], [0.008, -0.072, 5.914], [-3.908, -0.026, 5.939], [-7.842, -5.564, 5.909], [-3.96, -5.478, 5.829], [-9.818, -4.222, 5.741], [-1.972, -4.122, 5.926], [-5.902, -4.103, 5.936], [-5.85, 1.374, 5.911], [-1.932, 1.314, 5.85], [-7.8, -7.208, 7.75], [-4.012, -6.936, 7.689], [-7.825, 4.11, 7.939], [-1.996, -2.726, 7.925], [-5.851, -2.706, 7.938], [-7.801, -1.324, 7.834], [-3.918, -1.278, 8.03], [-5.816, -8.479, 7.838], [-5.922, 2.659, 7.985], [-9.811, -2.546, 7.405], [-7.766, -5.391, 9.308], [-9.75, -4.234, 8.937], [-3.944, -5.612, 9.654], [-2.054, -4.227, 9.783], [-5.878, -4.163, 9.885], [-8.88, -7.17, 10.206], [-8.088, -0.16, 9.945], [-6.113, 1.401, 10.175], [-7.491, 5.479, 9.899], [-1.58, 1.356, 9.898], [-3.506, -0.283, 10.287], [-8.903, -2.924, 10.687], [-7.402, -8.25, 11.841], [-3.575, -6.532, 11.853], [-8.5, -5.793, 12.115], [-6.292, 2.928, 12.345], [-7.144, -3.72, 12.225], [-2.674, -9.144, 12.194], [-0.997, -2.218, 11.96], [-6.008, -1.476, 12.141], [0.289, -0.185, 12.317], [-4.706, 0.682, 12.146], [-8.556, -1.087, 12.175], [-4.704, -3.978, 12.288], [-7.549, 0.982, 12.379], [-3.493, -1.775, 12.263], [-4.965, -8.696, 12.285], [-2.24, -4.265, 12.368], [-2.181, 0.292, 12.351], [-6.06, -6.188, 12.567], [-9.366, -4.622, 14.057], [-8.135, -7.11, 14.161], [-2.831, -7.685, 14.086], [-6.756, -0.314, 14.232], [-5.439, -2.774, 14.25], [-4.106, -5.254, 14.25], [-8.123, 2.172, 14.313], [-2.918, 1.552, 14.222], [-1.553, -0.956, 14.27], [-6.761, -4.972, 14.932], [-8.075, -2.501, 14.91], [-4.154, -9.845, 14.881], [-5.49, -7.392, 14.945], [-1.545, -5.57, 14.965], [-6.762, 4.327, 14.942], [-4.158, -0.62, 14.971], [-2.864, -3.081, 15.018], [-5.494, 1.851, 14.962], [-0.904, -2.156, 16.65], [-3.504, -6.477, 16.603], [-7.422, 0.913, 16.623], [-10.04, -3.379, 16.531], [-6.117, -1.541, 16.626], [-2.207, 0.317, 16.576], [-8.733, -5.847, 16.555], [-4.805, -4.016, 16.612], [-7.43, -8.317, 16.599], [-3.513, -11.076, 17.32], [-2.208, -4.322, 17.374], [-6.114, 3.088, 17.343], [-8.726, -1.247, 17.344], [-4.811, 0.616, 17.354], [-4.815, -8.628, 17.333], [-7.417, -3.699, 17.334], [-3.516, -1.846, 17.373], [-6.118, -6.164, 17.337], [-1.551, -0.926, 19.043], [-4.166, -5.243, 19.072], [-8.091, 2.153, 19.043], [-2.849, -7.71, 19.03], [-6.775, -0.309, 19.055], [-2.861, 1.537, 19.058], [-9.378, -4.61, 19.001], [-5.474, -2.773, 19.089], [-8.066, -7.082, 19.032], [-6.762, 4.32, 19.732], [-1.555, -5.553, 19.799], [-5.493, 1.87, 19.778], [-8.066, -2.467, 19.848], [-4.18, -0.616, 19.822], [-4.175, -9.856, 19.78], [-6.753, -4.926, 19.806], [-2.856, -3.089, 19.847], [-5.44, -7.405, 19.811]]}}], "notes_on_the_results": {"notes": ["at hole barriers under 0.13 eV the Fermi level is inside r²SCAN's own valence band, whose holes may hold the barrier up", "in 2 of its 3 cells the two crystals have mixed, so the interface isn't abrupt: the barrier there is that of the mixed layer found, and not of the contact's own crystal and face, and the interface energy includes the heat of that reaction, as far as this thin cell and short search let it go", "the search could add or remove atoms at the chemical potentials given, as if from a reservoir, and the interface energy includes what that gained; had the two crystals been their only source, with pure elements left over, the same cells would give 0.91 J/m², or less if those elements reacted in turn"]}, "run_times": ["structure search with the learned potential PET-MAD, 10 runs (137 to 242 atoms): 780 to 1,409 s each on 16 vCPUs (AMD EPYC).", "r²SCAN relaxation in our DFT code, 2 runs (221 to 242 atoms): 476 to 702 s each on 60 vCPUs (AMD EPYC).", "r²SCAN single point in our DFT code (242 atoms): 1,313 s on 60 vCPUs (Intel Xeon).", "r²SCAN relaxation in our DFT code (198 atoms): 242 s on 16 vCPUs (AMD EPYC).", "r²SCAN single point in our DFT code, 2 runs (198 to 221 atoms): 116 to 158 s each on 60 vCPUs (Intel Xeon)."]}